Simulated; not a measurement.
{"formula": "BiPd2O4", "space_group": "P-1", "property": "electric field gradients and quadrupole couplings", "method": {"name": "r²SCAN", "program": "dft", "known_error": "In our tests on 74 crystals, 83 quadrupole couplings of various elements lay typically 10% from the measured ones, and within 25% four times in five, though small ones can be far off."}, "notes": ["The gradients are for atoms at rest. Vzz is the tensor's principal value of largest size. A coupling is the size of eQVzz/h, for the isotope's tabulated quadrupole moment Q (Stone, IAEA, INDC(NDS)-0833, 2021, and for Bi arXiv:2503.19488). A site's number counts its element's sites in the structure's order. The gradients are calculated with harder PAW data than usual, which can change the gradients at elements other than Bi by about a tenth.", "Spin–orbit coupling is left out, which can move the gradients at and beside Bi. In our tests it moved some heavy elements' by next to nothing, and Bi's in Bi₂Se₃ by over half."], "caution": "Some of these results are doubtful; see the notes after them.", "structure": {"cell": {"a": 5.735, "b": 6.07, "c": 6.44, "alpha": 114.6, "beta": 95.96, "gamma": 111.5}, "sites": [["Bi", "2i", 0.3594, 0.7409, 0.6488], ["Pd", "1a", 0, 0, 0], ["Pd", "1b", 0, 0, 0.5], ["Pd", "1c", 0, 0.5, 0], ["Pd", "1e", 0.5, 0.5, 0], ["O", "2i", 0.0172, 0.3676, 0.2445], ["O", "2i", 0.141, 0.8962, 0.2273], ["O", "2i", 0.3355, 0.3615, 0.6462], ["O", "2i", 0.3746, 0.1456, 0.9916]], "relaxed_in": "r²SCAN", "starting_structure": "a calculated one from the Materials Project"}, "values": {"sites": {"Bi": {"Vzz_1e21_V_per_m2": -33.8, "asymmetry": 0.42, "Vzz_axis": "at 30° to its shortest bond (to O)", "isotope": "209Bi", "quadrupole_coupling_size_MHz": 344, "highest_NQR_line_MHz": 56.6}, "Pd1": {"Vzz_1e21_V_per_m2": null}, "Pd2": {"Vzz_1e21_V_per_m2": null}, "Pd3": {"Vzz_1e21_V_per_m2": null}, "Pd4": {"Vzz_1e21_V_per_m2": null}, "O1": {"Vzz_1e21_V_per_m2": -6.61, "asymmetry": 0.54, "isotope": "17O", "quadrupole_coupling_size_MHz": 4.09, "highest_NQR_line_MHz": 1.17}, "O2": {"Vzz_1e21_V_per_m2": -6.65, "asymmetry": 0.4, "isotope": "17O", "quadrupole_coupling_size_MHz": 4.12, "highest_NQR_line_MHz": 1.2}, "O3": {"Vzz_1e21_V_per_m2": -7.87, "asymmetry": 0.22, "isotope": "17O", "quadrupole_coupling_size_MHz": 4.87, "highest_NQR_line_MHz": 1.45}, "O4": {"Vzz_1e21_V_per_m2": 6.06, "asymmetry": 0.74, "isotope": "17O", "quadrupole_coupling_size_MHz": 3.75, "highest_NQR_line_MHz": 1.04}}}, "ground_state": {"method": "r²SCAN", "program": "dft", "energy_above_hull_meV_per_atom": 0, "magnetic_order": "none"}, "notes_on_the_results": {"notes": ["In 10²¹ V/m², Vzz comes out as −3.31 (asymmetry 0.96) at Pd1, +4.09 (asymmetry 0.91) at Pd2, −14.3 (asymmetry 0.39) at Pd3 and −10.9 (asymmetry 0.54) at Pd4. That isn't given as a value, since it's what is left of large parts that cancel, on which our codes have disagreed.", "By Löwdin's projections, Bi's p orbital along the axis of Vzz holds 0.62 electrons, and the two across it 0.53 each on average. These counts move charge from anions to cations, so they compare only between sites with like neighbours, and to about 0.03 electron. In our tests an imbalance of under 0.2 electron followed the gradient poorly.", "At O1, O2, O3 and O4, a coarser mesh of k-points may change the gradient by up to a quarter, or by 0.04 × 10²¹ V/m² where it is small.", "Where the asymmetry is near 1, Vzz's sign and axis say little."]}, "run_times": {"this_property": ["r²SCAN single point with electric field gradients, 2 runs (14 atoms, 800 eV cutoff): 54 s (576 k-points) and 1.8 min (1,100 k-points) on 16 vCPUs (AMD EPYC).", "r²SCAN single point (14 atoms, 576 k-points, spin-polarised): 3.1 min on 16 vCPUs (AMD EPYC).", "Together these used 92 vCPU-minutes."]}}